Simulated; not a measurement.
{"title": "On CoCl₂(10-14), one Co atom takes 1 py", "sort": "ligand addition", "process": "A model of a step in thermal atomic layer etching. Materials and reagents are varied systematically, so this pair needn't be a known or workable etch.", "surface": "CoCl₂(10-14). The reacting atom is one of the top Co atoms, chosen for its low coordination. It starts with 5 Cl as neighbours, of which no Cl is terminal.", "notation": "Each energy is that of its equation's right side less the left, so it's negative where energy is released. What isn't in square brackets is a gas. py is pyridine.", "series": [{"series": "On chlorides, heavier halides and chlorinated surfaces, a metal atom takes 1 py", "what_changes": "the surface", "here": "CoCl₂(10-14)"}, {"series": "On the (10-14) face of a dichloride of the CdCl₂ type, a metal atom takes 1 py", "what_changes": "the compound", "here": "CoCl₂"}, {"series": "On CoCl₂(10-14), one Co atom takes 1 of a neutral base", "what_changes": "the ligand", "here": "py"}, {"series": "On CoCl₂(10-14), one Co atom takes one py after another", "what_changes": "their number", "here": 1}], "method": {"slab": "The slab was cut from the crystal, at r²SCAN+rVV10's lattice, as a stoichiometric and nonpolar one whose ending the learned potential PET-MAD chose. Both its sides were relaxed in r²SCAN+rVV10 before its lowest atoms were held. Its ions start in high spin, all parallel. The searches for lower electronic states keep that order, and no Hubbard U is used. For this record DFT relaxed all but the 18 held atoms of the slab's 72 (Co₂₄Cl₄₈), in a periodic cell of 12.70 by 12.70 Å at 67° (1.49 nm²) that is 27.5 Å high.", "dft": "Plane-wave PAW DFT in our DFT code, with a cutoff of 570 eV (around which the plane waves fade out), the Γ point alone, Gaussian smearing of 0.02 eV and a dipole correction. Each gas is one molecule in a box, at the same cutoff. Structures were converged on r²SCAN+rVV10's own forces, to 0.03 eV/Å unless a doubt says otherwise, by our optimiser, in which a learned potential only chooses the next point. Each energy is then a single point with a search for lower electronic states, magnetic ones included. The values in HSE06-D3(BJ), rev-vdW-DF2, RPBE and ωB97M-V are such single points on r²SCAN+rVV10's structures, and not those methods' own minima or saddles. RPBE has no dispersion term, so can put a state that dispersion binds, as it does a large adsorbed molecule, far too high.", "search": "Each changed surface was searched with the potential PET-MAD-S 1.6, learned from r²SCAN without spin, with D3(BJ) added, in 144 to 480 relaxations from random starts, short hot dynamics, ligands placed anew and hops of anions. That potential was shown Mg in place of Co, and Zn for the reacting atom. The lowest forms were then annealed and ranked again by a second learned potential, for further starts. Only forms in which every ligand is whole and bonded to the reacting atom, and no other metal atom has moved by over 1.6 Å, were counted. Those counts include a deeper search, from new starts and with more moves of anions, for the surface without its Co atom and 2 Cl. The vacancy was also searched without the limit on moves, which gained 0.1 eV at most. Molecules' shapes and spins were searched with the learned potential OrbMol-v2. DFT relaxed the lowest one or few of each, and its own lowest is given. A lower form may exist.", "crystal": "The bulk crystal is CoCl₂ in the space group R-3m, relaxed in r²SCAN+rVV10, with a 7×7×7 mesh of k-points. It starts as a ferromagnet, and its largest moment in μB ends at 2.7 in HSE06-D3(BJ), 2.5 in RPBE, 2.5 in rev-vdW-DF2, 2.6 in r²SCAN+rVV10 and 2.7 in ωB97M-V."}, "known_errors": ["This sort of step hasn't been checked against measurements on surfaces.", "A search with twice the effort and another seed led DFT to a form of one of the changed surfaces over 0.1 eV lower in 11 of 46 repeated cases (by up to 1.33 eV). Those repeats were made without any deeper search. On halides, slabs with 1.5 to 2.1 times the atoms changed 12 cases' energies by 0.076 eV on average (2.1% of their mean size), and by at most 0.22. VASP, on the same structures and where it found the same total moments, changed 26 cases' energies by 0.035 eV on average (1.3% of their mean size), and by at most 0.18. A finer k-mesh changed 24 cases' energies by 0.007 eV on average (0.2% of their mean size), and by at most 0.08.", "With two or more ligands on the atom, one search alone can miss a far lower form. ", "Molecules and crystals passed our check of the changes between like cases, against measured or tabulated enthalpies, which include the vibrations that these energies lack. r²SCAN+rVV10's mean errors, with their shares of the enthalpies' mean size, were 0.17 eV (5%) for 19 sublimations of halides, 0.10 eV (9%) for 13 gaseous dimers and adducts, 0.31 eV (33%) for 9 gas reactions that each exchange two to four F for Cl (half of it from InF₃ alone) and 0.33 eV (35%) for 4 reactions that form gaseous acetylacetonates. In the first two groups its values mostly lie above the enthalpies. On r²SCAN+rVV10's structures the four shares were 4, 8, 50 and 52% in HSE06-D3(BJ); 11, 10, 39 and 46% in rev-vdW-DF2; 43, 42, 41 and 53% in RPBE; 4, 5, 35 and 24% in ωB97M-V.", "Energies are electronic ones, extrapolated to no smearing, with no zero-point, thermal or entropy terms and no spin–orbit coupling. They hold for this slab and coverage, and the slab's size wasn't varied for this case.", "These are differences between minima. No barrier was calculated, nor any decomposition of the ligands, and each gas is the one written molecule, though some would condense or form larger ones."], "values": [{"quantity": "energy to take up the last ligand", "definition": "[the starting surface] + pyridine → [the surface with 1 py on its Co atom]", "eV": {"r²SCAN+rVV10": -1.29, "HSE06-D3(BJ)": -1.23, "rev-vdW-DF2": -1.17, "RPBE": -0.51, "ωB97M-V": -1.3}, "agreement": "The 4 methods with dispersion agree on the sign, and span 0.13 eV, or 10% of r²SCAN+rVV10's value. RPBE, without dispersion, has the same sign as r²SCAN+rVV10."}, {"quantity": "energy for the atom to leave with its ligands", "definition": "[the surface with 1 py on its Co atom] → [the surface without its Co atom and 2 Cl] + CoCl₂(py)", "eV": {"r²SCAN+rVV10": 2.71, "HSE06-D3(BJ)": 2.87, "rev-vdW-DF2": 1.96, "RPBE": 0.41, "ωB97M-V": 3.06}, "agreement": "The 4 methods with dispersion agree on the sign, and span 1.10 eV, or 41% of r²SCAN+rVV10's value. RPBE, without dispersion, has the same sign as r²SCAN+rVV10."}, {"quantity": "energy for the atom to leave as its plain halide", "definition": "[the starting surface] → [the surface without its Co atom and 2 Cl] + CoCl₂", "eV": {"r²SCAN+rVV10": 2.85, "HSE06-D3(BJ)": 3.03, "rev-vdW-DF2": 2.12, "RPBE": 0.88, "ωB97M-V": 3.11}, "agreement": "The 4 methods with dispersion agree on the sign, and span 0.99 eV, or 35% of r²SCAN+rVV10's value. RPBE, without dispersion, has the same sign as r²SCAN+rVV10."}, {"quantity": "energy of the whole removal from this site", "definition": "[the starting surface] + pyridine → [the surface without its Co atom and 2 Cl] + CoCl₂(py)", "eV": {"r²SCAN+rVV10": 1.43, "HSE06-D3(BJ)": 1.64, "rev-vdW-DF2": 0.8, "RPBE": -0.1, "ωB97M-V": 1.76}, "agreement": "The 4 methods with dispersion agree on the sign, and span 0.96 eV, or 67% of r²SCAN+rVV10's value. RPBE, without dispersion, has the opposite sign to r²SCAN+rVV10."}, {"quantity": "energy of the whole removal from the bulk crystal", "definition": "[one Co atom's share of the bulk crystal] + pyridine → CoCl₂(py)", "eV": {"r²SCAN+rVV10": 0.88, "HSE06-D3(BJ)": 0.97, "rev-vdW-DF2": 0.57, "RPBE": -0.21, "ωB97M-V": 1.03}, "agreement": "The 4 methods with dispersion agree on the sign, and span 0.46 eV, or 52% of r²SCAN+rVV10's value. RPBE, without dispersion, has the opposite sign to r²SCAN+rVV10."}], "notes": ["HSE06-D3(BJ)'s values are less sure, since the program warned of the starting surface, the surface with 1 py on its Co atom and the surface without its Co atom and 2 Cl (dispersion reference change).", "D3's coefficients for Co switch near these structures, by a step of about 0.05 eV for each such atom, so HSE06-D3(BJ)'s values, and any that build on them, are less sure."], "states": {"about": "All of these are r²SCAN+rVV10's, unless a key names another method. An atom's number is its place in the cell, and a bonded neighbour is any atom within about 1.3 times the sum of the covalent radii. Atoms' moments are Hirshfeld's. A slab's gap and edges are those of the whole thin slab at its k-points, surface states and underside included, so they aren't the material's own. Where a molecule has no bound empty level, its LUMO is a state of its box. The dipole is the whole cell's, and is positive where its positive end is on top. Numbers differ from state to state. Positions are those of the reacting atom, its ligands and their bonded neighbours, or of the atoms around a vacancy, with the vacuum along +z.", "each": [{"state": "the starting surface", "formula": "Co₂₄Cl₄₈", "bonded_neighbours_Å": {"Co15": "Cl63 2.32, Cl62 2.32, Cl44 2.35, Cl60 2.49, Cl45 2.49"}, "bonds_that_tie_it_to_the_surface_Å": {"Co15": [2.32, 2.32, 2.35, 2.49, 2.49]}, "bader_charges_e": {"Co15": 1.21}, "moments_muB": {"cell": 72.0, "Co15": 2.64, "sizes on the other Co": "2.62 to 2.64"}, "gap_eV": {"r²SCAN+rVV10": 1.56, "HSE06-D3(BJ)": 3.9}, "band_edges_from_the_vacuum_eV": {"r²SCAN+rVV10": {"highest_filled": -6.66, "lowest_empty": -5.1}, "HSE06-D3(BJ)": {"highest_filled": -7.62, "lowest_empty": -3.72}}, "dipole_e_Å": 0.01, "positions_Å": "Co15 14.56 9.95 13.64; Cl44 14.70 9.74 11.30; Cl45 14.06 7.51 13.74; Cl60 17.00 9.46 13.74; Cl62 15.25 12.11 14.14; Cl63 12.31 10.15 14.15"}, {"state": "the surface with 1 py on its Co atom", "formula": "Co₂₄C₅H₅NCl₄₈", "other_starts_relaxed_by_dft_lie_higher_by_eV": [0.0, 0.0], "bonded_neighbours_Å": {"Co15": "N73 2.07, Cl63 2.38, Cl62 2.38, Cl44 2.48, Cl45 2.55, Cl60 2.56"}, "bonds_that_tie_it_to_the_surface_Å": {"Co15": [2.38, 2.38, 2.48, 2.55, 2.56]}, "ligands'_bonds_to_metal_atoms_Å": ["py: N73–Co15 2.07"], "rise_from_its_starting_place_Å": 0.34, "bader_charges_e": {"Co15": 1.25, "N73": -1.32, "sum over the ligands": 0.11}, "moments_muB": {"cell": 72.0, "Co15": 2.63, "sizes on the other Co": "2.62 to 2.64"}, "gap_eV": {"r²SCAN+rVV10": 1.46, "HSE06-D3(BJ)": 3.88}, "band_edges_from_the_vacuum_eV": {"r²SCAN+rVV10": {"highest_filled": -5.43, "lowest_empty": -3.97}, "HSE06-D3(BJ)": {"highest_filled": -6.47, "lowest_empty": -2.59}}, "dipole_e_Å": 0.95, "positions_Å": "Co15 14.64 9.82 13.98; Cl44 14.72 9.70 11.50; Cl45 13.98 7.36 13.75; Cl60 17.17 9.48 13.75; Cl62 15.28 12.11 14.09; Cl63 12.29 10.12 14.10; N73 14.93 9.39 15.98; C74 14.40 10.22 16.88; C75 14.54 10.02 18.25; C76 15.27 8.93 18.69; C77 15.83 8.07 17.75; C78 15.64 8.33 16.41; H79 13.84 11.06 16.49; H80 14.09 10.72 18.94; H81 15.41 8.75 19.75; H82 16.41 7.21 18.05; H83 16.05 7.69 15.64"}, {"state": "pyridine", "formula": "C₅H₅N", "bader_charges_e": {"N1": -1.24}}, {"state": "the surface without its Co atom and 2 Cl", "formula": "Co₂₃Cl₄₆", "other_starts_relaxed_by_dft_lie_higher_by_eV": [0.93], "bonded_neighbours_Å": {"Cl43": "Co7 2.34, Co23 2.34", "Cl59": "Co10 2.22, Co23 2.44", "Cl60": "Co16 2.22, Co7 2.44", "Co23": "Cl43 2.34, Cl53 2.43, Cl59 2.44, Cl56 2.50, Cl50 2.50, Cl48 2.52", "Co7": "Cl43 2.34, Cl53 2.43, Cl60 2.44, Cl45 2.50, Cl32 2.51, Cl30 2.52", "Co10": "Cl59 2.22, Cl58 2.27, Cl57 2.29, Cl56 2.29", "Co16": "Cl60 2.22, Cl61 2.27, Cl47 2.29, Cl45 2.29"}, "moments_muB": {"cell": 69.0, "sizes on the other Co": "2.60 to 2.64"}, "gap_eV": {"r²SCAN+rVV10": 1.39, "HSE06-D3(BJ)": 3.7}, "dipole_e_Å": 0.09, "positions_Å": "Co7 14.15 7.48 11.44; Co10 18.08 11.65 13.58; Co16 11.62 7.37 13.58; Co23 16.99 9.37 11.44; Cl43 14.69 9.75 11.33; Cl59 17.01 9.72 13.85; Cl60 13.81 7.60 13.85"}, {"state": "CoCl₂(py)", "formula": "CoC₅H₅NCl₂", "other_starts_relaxed_by_dft_lie_higher_by_eV": [0.0], "bonded_neighbours_Å": {"Co1": "N4 2.01, Cl2 2.12, Cl3 2.14"}, "bader_charges_e": {"Co1": 1.14, "Cl2": -0.63, "Cl3": -0.63, "N4": -1.33}, "moments_muB": {"molecule": 3.0, "Co1": 2.58, "Cl2": 0.18, "Cl3": 0.16}, "homo_lumo_gap_eV": {"r²SCAN+rVV10": 1.78, "HSE06-D3(BJ)": 4.15}, "positions_Å": "Co1 8.74 8.68 11.29; Cl2 9.10 10.16 12.77; Cl3 8.80 6.57 10.95; N4 8.12 9.49 9.56; C5 7.82 8.73 8.50; C6 7.39 9.28 7.30; C7 7.26 10.65 7.20; C8 7.57 11.44 8.30; C9 7.99 10.82 9.46; H10 7.94 7.66 8.63; H11 7.17 8.62 6.47; H12 6.93 11.11 6.27; H13 7.48 12.52 8.27; H14 8.24 11.39 10.35"}, {"state": "CoCl₂", "formula": "CoCl₂", "bonded_neighbours_Å": {"Co1": "Cl2 2.06, Cl3 2.06"}, "bader_charges_e": {"Co1": 1.06, "Cl3": -0.53}, "moments_muB": {"molecule": 3.0, "Co1": 2.58, "Cl2": 0.21, "Cl3": 0.21}}]}, "run_times": ["r²SCAN+rVV10 relaxation in our DFT code, with the learned potential PET-MAD choosing the steps, 8 runs (69 to 83 atoms): 333 to 876 s each on 16 vCPUs (AMD EPYC).", "r²SCAN+rVV10 single point in our DFT code, with a search for lower electronic states, 8 runs (69 to 83 atoms): 234 to 674 s each on 16 vCPUs (AMD EPYC, Intel Xeon).", "search for low forms with the learned potential PET-MAD and D3(BJ), 5 runs (69 to 83 atoms): 965 to 1,533 s each on 16 vCPUs (AMD EPYC).", "search for low forms with the learned potential PET-MAD and D3(BJ) (72 atoms): 906 s on 32 vCPUs (Intel Xeon).", "rev-vdW-DF2 single point in our DFT code, with a search for lower electronic states, 4 runs (69 to 83 atoms): 100 to 218 s each on 16 vCPUs (AMD EPYC).", "RPBE single point in our DFT code, with a search for lower electronic states, 4 runs (69 to 83 atoms): 73 to 546 s each on 16 vCPUs (AMD EPYC, Intel Xeon).", "HSE06-D3(BJ) single point in our DFT code, with a search for lower electronic states, 2 runs (69 to 72 atoms): 38 to 58 s each on one H100.", "ωB97M-V single point in our DFT code, with a search for lower electronic states, 4 runs (69 to 83 atoms): 102 to 126 s each on one H200.", "anneals by molecular dynamics, and relaxations with a learned potential, and not DFT, 3 runs (69 to 83 atoms): 107 to 110 s each on one shared H100.", "HSE06-D3(BJ) single point in our DFT code, with a search for lower electronic states, 2 runs (69 to 83 atoms): 46 to 52 s each on one H200.", "search for a molecule's low forms with the learned potential OrbMol-v2, 3 runs (3 to 14 atoms): 11 to 45 s each on 8 vCPUs (AMD EPYC, Intel Xeon).", "r²SCAN+rVV10 relaxation of a molecule in our DFT code, with the learned potential OrbMol-v2 choosing the steps, 4 runs (3 to 14 atoms): 84 to 568 s each on 16 vCPUs (AMD EPYC).", "r²SCAN+rVV10 single point of a molecule in our DFT code, with a search for lower electronic states, 2 runs (3 to 11 atoms): 74 to 79 s each on 8 vCPUs (AMD EPYC).", "rev-vdW-DF2 single point of a molecule in our DFT code, with a search for lower electronic states, 2 runs (3 to 11 atoms): 30 to 40 s each on 8 vCPUs (AMD EPYC).", "RPBE single point of a molecule in our DFT code, with a search for lower electronic states, 2 runs (3 to 11 atoms): 16 to 25 s each on 8 vCPUs (AMD EPYC).", "HSE06-D3(BJ) single point of a molecule in our DFT code, with a search for lower electronic states (11 atoms): 37 s on 8 vCPUs (AMD EPYC).", "ωB97M-V single point of a molecule in our DFT code, with a search for lower electronic states (11 atoms): 92 s on 8 vCPUs (AMD EPYC).", "r²SCAN+rVV10 single point of a molecule in our DFT code, with a search for lower electronic states, 2 runs (14 atoms): 213 to 214 s each on 16 vCPUs (AMD EPYC).", "rev-vdW-DF2 single point of a molecule in our DFT code, with a search for lower electronic states (14 atoms): 107 s on 16 vCPUs (AMD EPYC).", "RPBE single point of a molecule in our DFT code, with a search for lower electronic states (14 atoms): 73 s on 16 vCPUs (AMD EPYC).", "HSE06-D3(BJ) single point of a molecule in our DFT code, with a search for lower electronic states, 2 runs (3 to 14 atoms): 17 to 27 s each on one H200.", "ωB97M-V single point of a molecule in our DFT code, with a search for lower electronic states, 2 runs (3 to 14 atoms): 27 to 43 s each on one H200.", "r²SCAN+rVV10 single point of the bulk crystal in our DFT code, with a search for lower electronic states (3 atoms): 8 s on 16 vCPUs (AMD EPYC).", "rev-vdW-DF2 single point of the bulk crystal in our DFT code, with a search for lower electronic states (3 atoms): 6 s on 16 vCPUs (AMD EPYC).", "RPBE single point of the bulk crystal in our DFT code, with a search for lower electronic states (3 atoms): 6 s on 16 vCPUs (AMD EPYC).", "HSE06-D3(BJ) single point of the bulk crystal in our DFT code, with a search for lower electronic states (3 atoms): 100 s on 16 vCPUs (AMD EPYC).", "ωB97M-V single point of the bulk crystal in our DFT code, with a search for lower electronic states (3 atoms): 30 s on one H200."]}